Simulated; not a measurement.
{"formula": "Sr2B2O5", "space_group": "P-1", "property": "orbital make-up of the electronic states", "method": {"name": "r²SCAN, with Löwdin's projections of the states", "program": "our DFT code", "known_error": "In our tests on 61 crystals, our DFT code and VASP agreed within 0.05 eV on a centre and 1 point on a share nine times in ten, but another choice of orbitals often changes a share by 10 to 60% of itself, and typically moves a centre by 0.1 eV, or by 0.3 for an early metal's d and 0.7 for a metal's p."}, "notes": ["Our DFT code projects the states on free atoms' orbitals, made orthogonal by Löwdin's method, and our own script averages over energy, so counts and shares are approximate.", "A shell's centre is the mean energy of the middle 80% of its filled states, over all its element's atoms, and its marks are the means around their 10% and 90% points. Its count includes its share of the bonds, so a formally empty shell has one too.", "What a shell has below the lowest energy that is counted, as in the 2s bands of N, O and F, is left out, so its count can be short.", "Energies are from the valence-band top, and states are counted down to −12 eV. A shell may have gaps between its marks, so its centre is a mean and needn't be a level. Weight in a distant band can pull a mark far out, and the centre too.", "The shares of the highest filled and the lowest empty state are means over any states that are degenerate with them. Those within 0.3 eV can differ, since a flatter band nearby can outweigh that state.", "The empty d shell of Sr is projected on for the shares, and not for the counts.", "The d shell of Sr is wide enough to take in part of the neighbours' states, so its weight in the filled states can be too high.", "The remaining notes are on the crystal's structure and ground state.", "The gap in r²SCAN is typically 20 to 30% too narrow, by our tests."], "caution": "Some of these results are doubtful; see the notes after them.", "structure": {"cell": {"a": 3.87, "b": 6.471, "c": 10.507, "alpha": 106.22, "beta": 90.53, "gamma": 91.65}, "sites": [["Sr", "2i", 0.2194, 0.3324, 0.0831], ["Sr", "2i", 0.2524, 0.7647, 0.6111], ["B", "2i", 0.3284, 0.3449, 0.6708], ["B", "2i", 0.3288, 0.8753, 0.1959], ["O", "2i", 0.2185, 0.0802, 0.2209], ["O", "2i", 0.2487, 0.3305, 0.5423], ["O", "2i", 0.2721, 0.5257, 0.7701], ["O", "2i", 0.2893, 0.7223, 0.078], ["O", "2i", 0.4919, 0.1642, 0.6939]], "relaxed_in": "r²SCAN", "starting_structure": "a guess, made by putting other elements into another crystal's structure, and relaxing or resizing it with learned potentials"}, "values": {"filled_shells": {"B 2p": {"electrons_per_atom": 1.1, "centre_eV": -4.01, "lower_mark_eV": -6.7, "upper_mark_eV": -2.5}, "O 2p": {"electrons_per_atom": 5.1, "centre_eV": -2.28, "lower_mark_eV": -5.3, "upper_mark_eV": -0.4}}, "shares_within_0.3_eV_of_the_valence_band_top_percent": {"O 2p": 94, "Sr 4d": 3, "the rest": 2}, "shares_within_0.3_eV_of_the_conduction_band_bottom_percent": {"Sr 4d": 17, "O 2p": 3, "B 2p": 1, "the rest": 79}, "shares_of_the_highest_filled_state_percent": {"O 2p": 96, "Sr 4d": 1, "the rest": 2}, "shares_of_the_lowest_empty_state_percent": {"Sr 4d": 14, "O 2p": 1, "B 2p": 1, "the rest": 84}}, "ground_state": {"method": "r²SCAN", "program": "our DFT code", "energy_above_hull_meV_per_atom": 12, "magnetic_order": "none"}, "notes_on_the_results": {"notes": ["The rest of the states lies in shells that aren't named, such as most elements' outer s, or in no orbital, as between the atoms. At the conduction-band bottom it is so large that the named shells are a poor description. Most metals' empty p shells aren't projected on, so their neighbours' counts and shares take in part of that weight.", "The remaining notes are on the crystal's structure and ground state.", "Another structure of this formula, a measured one (COD 1510800) in space group P2_1/c, lies 8 meV per atom below the crystal."]}, "run_times": {"this_property": ["Our DFT code, r²SCAN single point with density of states, 2 runs (18 atoms, 84 k-points, 756-point k-mesh for the density of states): 44 to 49 s each on 16 vCPUs (AMD EPYC).", "Of these, the runs added for the analysis of the shells (methods run: r²SCAN) used 12 vCPU-minutes.", "Of these, the runs added for the analysis of the band edges (methods run: r²SCAN) used 13 vCPU-minutes.", "A calculation may also rest on runs that weren't added for it."]}}